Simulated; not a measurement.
{"formula": "CdZn4S5", "space_group": "P3m1", "property": "point defect", "of": {"defect": "S vacancy", "site": ["S", "1b", "1/3", "2/3", 0.7728]}, "method": {"name": "HSE06 supercell at one k-point, with the atoms held where r²SCAN left them after a search in PBEsol, and corrected for its size", "program": "VASP 6.6.1, with our DFT code for the band gap and the permittivities, and pydefect 0.10.1 for the correction", "known_error": "Seven anion vacancies' levels were 0.5 eV from measured ones on average."}, "notes": ["The remaining notes are on the crystal's structure and ground state.", "The gap in r²SCAN is typically 20 to 30% too narrow, by our tests."], "caution": "Some of these results are doubtful; see the notes after them.", "structure": {"cell": {"a": 3.864, "c": 31.972}, "sites": [["Cd", "1a", 0, 0, 0], ["Cd", "1a", 0, 0, 0.2094], ["Zn", "1a", 0, 0, 0.4092], ["Zn", "1a", 0, 0, 0.6029], ["Zn", "1a", 0, 0, 0.7966], ["Zn", "1b", "1/3", "2/3", 0.1027], ["Zn", "1b", "1/3", "2/3", 0.3123], ["Zn", "1b", "1/3", "2/3", 0.506], ["Zn", "1b", "1/3", "2/3", 0.6998], ["Zn", "1b", "1/3", "2/3", 0.8932], ["S", "1a", 0, 0, 0.0791], ["S", "1a", 0, 0, 0.2885], ["S", "1a", 0, 0, 0.4822], ["S", "1a", 0, 0, 0.676], ["S", "1a", 0, 0, 0.8697], ["S", "1b", "1/3", "2/3", 0.1754], ["S", "1b", "1/3", "2/3", 0.3854], ["S", "1b", "1/3", "2/3", 0.5791], ["S", "1b", "1/3", "2/3", 0.7728], ["S", "1b", "1/3", "2/3", 0.9659]], "relaxed_in": "r²SCAN", "starting_structure": "a calculated one from the Materials Project"}, "values": {"host_band_gap_eV": 2.56, "stable_charges": [2, 0], "further_charges_may_be_stable": true, "transition_levels": [{"charges": "+2/0", "above_valence_band_eV": 1.51, "below_conduction_band_eV": 1.06}]}, "ground_state": {"method": "r²SCAN", "program": "our DFT code", "energy_above_hull_meV_per_atom": 23, "magnetic_order": "none"}, "notes_on_the_results": {"notes": ["Charges from +2 to 0 were calculated, in a supercell of 180 atoms whose images lie 11.6 Å apart. There, at one mean-value k-point, away from Γ, VASP relaxed nine defect structures with PBEsol, and then, with r²SCAN, the best at each charge that the defect held. A relaxation stops, often at its first step in the second functional, once it is predicted to gain under 4 meV more in the first or 8 meV in the second, and that gain is counted. One that runs out of steps may have up to 50 meV left. The size correction (after Kumagai and Oba) uses a static permittivity of 8.5 to 8.8 by axis. Of three sites it is on the one that is lowest at a charge of +2, by 0.30 and 0.49 eV in PBEsol. Its other charges were started only there, and on another site its levels may differ. Of the ten sites that S has, only three were calculated.", "VASP then ran HSE06 on four of the defect's structures and on the perfect cell, with the atoms held. Those are the states that were stable in r²SCAN or might become so, and the hybrid hasn't tested any other charge. The valence-band top is the perfect cell's highest level, moved by r²SCAN's step from its k-point to the true top, and the gap of 2.6 eV is HSE06's by our DFT code.", "As the Fermi level rises through the gap, the defect's charge seems to go from +2 to 0. (+2/0) lies 1.51 eV above the valence-band top and 1.06 eV below the conduction-band bottom. It takes more than one electron at once (negative U), and there the charge +1 lies 0.37 eV higher. No negative state was found to be stable in the gap.", "Counting from the valence-band top, the study from r²SCAN's energies, in the same gap, has (+2/0) at 1.44 eV.", "At a charge of +2, its 4 nearest Zn (at first 2.35 Å away) move about 0.65 Å outwards. At a charge of 0, its 4 nearest Zn (at first 2.35 Å away) move by up to 0.4 Å outwards and 0.6 Å inwards.", "No run was made at a negative charge, since the search stops where PBEsol shows no level of the defect's own for more electrons, so such a state isn't ruled out.", "The study in r²SCAN has these doubts, which the hybrid hasn't tested. A separate search, for the crystal's doping limits, found this defect lower, with a formation energy at the valence-band top of 2.54 eV at a charge of −1 and 5.08 eV at −2, though perhaps on another site. So a stable charge or a level may be missing or wrong here.", "HSE06 often makes so wide a gap too narrow, by a few tenths of an eV or, in the widest, by over 2 eV, so levels may lie further from one edge or both than is given, and one just inside the true gap may be missed."]}, "run_times": {"this_property": ["Our DFT code, r²SCAN single point (20 atoms, 36 k-points): 11 s on 4 vCPUs (Intel Xeon 6975P-C).", "Our DFT code, HSE06 single point (20 atoms, 36 k-points): 73 s on 16 vCPUs (AMD EPYC).", "Our DFT code, r²SCAN single point with band energies (20 atoms, 64 k-points, bands at 4 k-points): 19 s on 4 vCPUs (AMD EPYC).", "Our DFT code, r²SCAN DFPT Γ-point phonons, permittivity and Born charges with their ground state (20 atoms, 49 k-points, further k-points of its own for the field's response): 2.2 min on 16 vCPUs (AMD EPYC).", "pydefect, finite-size charge corrections, 16 runs: 2 to 12 s each on 4 vCPUs, summing to 60 s.", "Its runs, timed or not, include those on the perfect crystal, and the semilocal search for the defect's structures."]}}